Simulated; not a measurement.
{"step": "AlH(CH3)2* → Al(CH3)2* + H*", "covered_by": "I*, 6 in the cell, or 5.2 a nm²", "face": "Al₃Sc(111)", "about": "Part of a network of reactions for the thermal atomic layer deposition of Al3Sc on itself. The slab was cut from the crystal at rev-vdW-DF2's lattice (a = 4.094 Å), and is 7.3 Å thick, with its lowest 50% of atoms held and Al and Sc outermost. In rev-vdW-DF2 it had the lowest surface energy of 9 endings of 5 low-index faces that aren't polar, each in its smallest cell, at chemical potentials midway between those of the film's equilibria with its two neighbouring solids. In rev-vdW-DF2's tests of this slab with Cl, CO and an adatom, a finer k-mesh than the energies' moved an energy of adsorption by up to 0.03 eV (2.3%), a wider cell (where the site was the same) by 0.04 eV (2.8%), and more held layers by 0.11 eV (7.6%), where the percentages are of those energies' mean size.", "method": "Plane-wave PAW DFT in our DFT code. rev-vdW-DF2 made the structures and vibrations, from starts that learned potentials proposed, and r²SCAN+rVV10, optB88-vdW and RPBE are single points on those structures. optB88-vdW is close kin to rev-vdW-DF2, so their agreement shows little. RPBE has no dispersion, so it binds large fragments too weakly, to the slab and to each other. A star marks what is adsorbed. Energies are electronic, with no zero-point energy unless they say so. PET-MAD ran with D3 dispersion. The slab is Al48Sc16, with its lowest 32 atoms held, in a cell of 1.16 nm² by 25 Å, with a dipole correction. Its k-mesh is 2×2 shifted for structures and 3×3 shifted for energies, which are extrapolated from a Gaussian smearing of 0.2 eV. Each energy had a search for lower electronic states. rev-vdW-DF2's also tested for a magnet, and the other methods have spin only where it found one. In a bond or a structure the slab's atoms are marked (s) and the layer's (l), and z is from the slab's highest atom under the layer alone. Atoms count as bonded within 1.22 times the sum of their covalent radii plus 0.1 Å, and hollows of different stacking aren't told apart. Wavenumbers are with the slab held still, so by the reduced mass the stretch of a bond to one of its atoms is too low, by up to about half where that atom is much the lighter. The layer is held still too, so the stretch of a heavy atom's bond to one of its light atoms can be several times too low. The layer's copies are spectators, and whatever the equation names is added to them. Every structure has that same count, which stay whole on the slab but are arranged anew, and its energy is taken against the layer alone, as its own search arranged it, which needn't be the lowest way. What is added can squeeze the spectators into the rest of a small cell, which can cost more than on a wide face at this coverage. Only a metal atom that is added, bare or in a complex, may bond to spectators, and not if one of its ligands is their like. Any other bond to one counts as another species, and so as another step. Whether such a layer would form, or last at a process's temperature, isn't tested here. Each reactant and product is at its lowest found, in a cell of its own with the whole layer. But AlH(CH3)2* was sought by landing the free molecule, so a lower form may lie behind a barrier. A path may pass through such a form, and the values still count from the given one.", "the_layer_alone_in_rev-vdW-DF2": {"copies_by_their_bonds": {"I to 2 Al and 1 Sc": 4, "I to 1 Al and 1 Sc": 2}}, "search": "The learned potential PET-MAD began 18 scans and 40 guesses with the bonds half made, tried tops in 64 further arrangements of the spectators, and refined the lowest. A further search put DFT's top on the clean face among the spectators. DFT tried only the lowest few paths, and a lower one may exist. Moves between sites, of the spectators too, are taken to be faster than the step.", "known_errors": ["Against 15 barriers of small molecules on Ru, Rh, Ir and NiAl, derived from measurements (three are those of functionals that match molecular beams, one of them RPBE), the mean absolute error was 0.41 eV (46% of the mean size) in rev-vdW-DF2, 0.50 (55%) in r²SCAN+rVV10, 0.35 (39%) in optB88-vdW and 0.16 (18%) in RPBE. On average rev-vdW-DF2 put the 7 from the gas 0.56 eV (77%) too low, the 5 splittings on the surface 0.29 eV (31%) too low and the 3 recombinations 0.28 eV (22%) too high. In rev-vdW-DF2, 29 differences between them of over 0.2 eV (0.87 on average) were 58% off, and 86% had the right sign. So rev-vdW-DF2 missed our pass mark (0.2 eV and 25%, with differences under 50% off and 85% right in sign). RPBE met it. Trends between faces are barely tested. No measured case had a halogen, a precursor or a large ligand, or was on Mo or a silicide.", "In all 26 whole reactions that were checked against tabulated enthalpies (of metal halides, carbonyls and RuO₄), all four methods put the way from the gaseous precursor to the film too far uphill, by a mean 1.6 to 1.9 eV a molecule (47% to 57% of the mean size). Their spread doesn't show this error, and how it's shared among the steps is unknown.", "That check is of clean faces. Among spectators only two values were checked, water's binding among O on Ru and CO's barrier to burning among O on Rh (with 0.44 of a layer, against the measured 0.5), and the mean absolute error was 0.18 eV (20% of the mean size) in rev-vdW-DF2, 0.33 (37%) in r²SCAN+rVV10, 0.18 (21%) in optB88-vdW and 0.27 (30%) in RPBE. These are too few for a pass.", "A lower arrangement may exist. A fragment that is no step's reactant has seldom had such a start.", "Of 161 random states and tops on covered faces, a search twice as long from another seed found one lower by over 0.1 eV for 29 (18%), by 1.12 eV at most, and only a higher one for 25. It found one for 1 of the 2 that had none.", "In 14 random cases with no spin in the narrower cells, VASP's r²SCAN+rVV10 gave the saddles' heights over their two ends within 0.008 eV of this program's on average (1.0% of their mean size), and 0.04 eV at worst."], "outcome": "The top is a saddle that was converged on DFT's forces, with a negative curvature along its mode. DFT relaxations from its two sides gave the structures before and after it. Those could stop at 0.05 eV/Å, so either may be a shelf and no true minimum.", "top_above_the_reactants_eV": {"covered": {"rev-vdW-DF2": 0.09, "r²SCAN+rVV10": 0.07, "optB88-vdW": 0.1, "RPBE": 0.13, "range": "0.06 eV, of values near zero (0.03 eV without RPBE)"}, "clean": {"rev-vdW-DF2": 0.0, "r²SCAN+rVV10": 0.0, "optB88-vdW": 0.01, "RPBE": 0.0}}, "top_above_the_free_molecule_eV": {"covered": {"rev-vdW-DF2": -1.08, "r²SCAN+rVV10": -1.22, "optB88-vdW": -1.14, "RPBE": -0.07, "range": "1.15 eV, 131% of their mean size (0.14 eV without RPBE)", "signs": "agree"}, "clean": {"rev-vdW-DF2": -1.62, "r²SCAN+rVV10": -1.81, "optB88-vdW": -1.59, "RPBE": -0.89}}, "top_above_the_products_eV": {"covered": {"rev-vdW-DF2": 0.39, "r²SCAN+rVV10": 0.47, "optB88-vdW": 0.32, "RPBE": 0.3, "range": "0.17 eV, 46% of their mean size (0.15 eV without RPBE)"}, "clean": {"rev-vdW-DF2": 0.3, "r²SCAN+rVV10": 0.33, "optB88-vdW": 0.31, "RPBE": 0.31}}, "reaction_energy_eV": {"covered": {"rev-vdW-DF2": -0.3, "r²SCAN+rVV10": -0.4, "optB88-vdW": -0.22, "RPBE": -0.17, "range": "0.23 eV, 84% of their mean size (0.18 eV without RPBE)", "signs": "agree"}, "clean": {"rev-vdW-DF2": -0.3, "r²SCAN+rVV10": -0.33, "optB88-vdW": -0.31, "RPBE": -0.32}}, "rise_of_the_top_from_the_clean_face_eV": {"rev-vdW-DF2": 0.54, "r²SCAN+rVV10": 0.59, "optB88-vdW": 0.45, "RPBE": 0.82, "range": "0.37 eV, 62% of their mean size (0.14 eV without RPBE)", "signs": "agree"}, "rates": {"about": "By transition-state theory, at kT/h over the highest in free energy of the top and the two sides, with no tunnelling, diffusion or count of equivalent paths. Where two fragments meet, a constant is per site, and is to be multiplied by both coverages. The adsorbate's atoms vibrate harmonically on a rigid slab, with imaginary modes and those under 50 cm⁻¹ raised to that, which understates the entropy of what is loosely bound. They leave out the layer's own vibrations and the entropy of its arrangements.", "°C": [200, 300, 400], "forward": {"rev-vdW-DF2_zero_point_change_to_the_top_eV": -0.02, "rev-vdW-DF2_prefactor_over_the_top_at_300_°C_per_s": "3.5e+12", "log10_rate_constant_per_s": {"rev-vdW-DF2": [11.8, 12.0, 12.1], "r²SCAN+rVV10": [12.0, 12.1, 12.2], "optB88-vdW": [11.7, 11.9, 12.0], "RPBE": [11.4, 11.6, 11.8], "range": [0.6, 0.5, 0.4], "range_without_RPBE": [0.3, 0.2, 0.2]}}, "backward": {"rev-vdW-DF2_zero_point_change_to_the_top_eV": -0.03, "rev-vdW-DF2_prefactor_over_the_top_at_300_°C_per_s": "1.4e+13", "log10_rate_constant_per_s": {"rev-vdW-DF2": [9.2, 9.9, 10.4], "r²SCAN+rVV10": [8.4, 9.2, 9.9], "optB88-vdW": [10.0, 10.6, 11.0], "RPBE": [10.2, 10.7, 11.1], "range": [1.8, 1.5, 1.2], "range_without_RPBE": [1.6, 1.4, 1.1]}}, "from_the_gas": {"about": "Of an ideal gas that is trapped at every collision, and then either leaves or takes this step, on 15 sites a nm². It assumes a free way to where the path begins, which may be a ready hole in the layer, so the real chance may be orders of magnitude lower.", "collisions_per_site_and_s_at_10_Pa": [11000.0, 9600.0, 8900.0], "log10_chance_per_collision_if_the_way_in_is_free": {"rev-vdW-DF2": [0.0, 0.0, 0.0], "r²SCAN+rVV10": [0.0, 0.0, 0.0], "optB88-vdW": [0.0, 0.0, 0.0], "RPBE": [-5.2, -5.2, -5.2], "range": [5.2, 5.2, 5.2], "range_without_RPBE": [0.0, 0.0, 0.0]}}}, "in_rev-vdW-DF2": {"apart": {"AlH(CH3)2*": "Al to 1 Sc; H to 1 Sc; Al to a spectator's I", "Al(CH3)2*": "Al to 1 Al and 1 Sc; C to 1 Sc; H to 1 Sc; Al to a spectator's I", "H*": "H to 2 Al and 1 Sc"}, "along_the_path": {"before": {"eV_against_the_top_on_the_structures_mesh": -0.07, "parting_Al1–H10_Å": 1.75, "bonded": "H to 1 Al; Al to a spectator's I"}, "top": {"eV_against_the_top_on_the_structures_mesh": 0.0, "parting_Al1–H10_Å": 1.95, "bonded": "Al to 1 Al; H to 1 Al; Al to a spectator's I"}, "after": {"eV_against_the_top_on_the_structures_mesh": -0.22, "parting_Al1–H10_Å": 2.83, "bonded": "Al to 1 Al and 1 Sc; H to 2 Al and 1 Sc; Al to a spectator's I"}}, "at_the_top": {"bonds_to_the_slab_Å": {"Al1–Al(s)": [3.0], "H10–Al(s)": [1.74]}, "own_bonds_Å": {"Al1–C2": 1.96, "Al1–C6": 1.97, "Al1–H10": 1.95}, "bader_charge_e": -0.19, "bader_charges_e": {"Al1": 2.14, "C2": -0.7, "C6": -0.72}, "work_function_eV": {"the_layer_alone": 4.58, "with_it": 4.59}, "wavenumbers_cm-1": "78i 67 108 127 141 150 186 198 225 380 554 567 601 634 670 673 699 1165 1171 1323 1383 1387 1394 1401 2907 2923 2979 2992 3004 3023", "to_the_nearest_spectators_Å": ["Al1–I(l) 2.72", "H4–I(l) 3.23", "H9–I(l) 3.29"], "structure_Å": "Al1 0.00 0.00 2.82; C2 -0.80 1.19 4.17; H3 -0.97 0.56 5.06; H4 -1.77 1.63 3.89; H5 -0.12 2.00 4.45; C6 1.75 -0.81 3.21; H7 2.58 -0.12 3.00; H8 1.75 -1.02 4.29; H9 1.97 -1.76 2.70; H10 0.41 1.23 1.37; Al(s) -0.35 0.66 -0.09; I(l) -1.86 -1.99 2.80; I(l) -4.56 1.41 2.28; I(l) 1.09 -4.90 2.27"}}, "notes": ["AlH(CH3)2* is bound differently on the clean face (Al to 2 Al and 1 Sc; C to 1 Sc; H to 1 Al and 1 Sc), so the two faces' values are of unlike states.", "The two faces' tops are bound in unlike ways, so their difference includes a change of path."], "doubts": ["The barrier to getting through the layer from the gas has no estimate here, and may be what limits this step.", "Some of these results are doubtful; see the notes after them."], "notes_on_the_results": {"doubts": ["In rev-vdW-DF2 2 of 6 starts of AlH(CH3)2* didn't stay as they were. The lowest of those became Al(CH3)2* + H*, 0.05 eV above the given state, which may be short-lived.", "In rev-vdW-DF2 1 of 6 starts of AlH(CH3)2* on the clean face didn't stay as they were. The lowest of those became Al(CH3)2* + H*, 0.02 eV below the given state, which may be short-lived."]}, "run_times": ["a search for a fragment's layers with the learned potential PET-MAD (76 atoms): 1,589 s on 16 vCPUs (AMD EPYC).", "anneals by molecular dynamics, and relaxations with a learned potential, and not DFT (70 atoms): 92 s on one shared H100.", "relaxations with a learned potential, and not DFT (70 atoms): 1 s on one shared H100.", "rev-vdW-DF2 relaxation of a slab in our DFT code, 5 runs (70 atoms): 42 to 79 s each on 16 vCPUs (AMD EPYC, Intel Xeon).", "rev-vdW-DF2 single point on a slab in our DFT code, with a search for lower electronic states, 4 runs (70 to 80 atoms): 21 to 315 s each on 16 vCPUs (AMD EPYC, Intel Xeon).", "a search for a fragment's poses with the learned potential PET-MAD (74 atoms): 1,032 s on 16 vCPUs (AMD EPYC).", "a search for a step's saddles with the learned potential PET-MAD, 3 runs (74 to 80 atoms): 688 to 1,666 s each on 16 vCPUs (Intel Xeon).", "a search for a fragment's poses among spectators with the learned potential PET-MAD (80 atoms): 652 s on 16 vCPUs (Intel Xeon).", "rev-vdW-DF2 search for a saddle and its ends in our DFT code, with the learned potential PET-MAD choosing the steps, 3 runs (80 atoms): 102 to 491 s each on 16 vCPUs (AMD EPYC, Intel Xeon).", "r²SCAN+rVV10 single point on a slab in our DFT code, with a search for lower electronic states, 2 runs (70 to 80 atoms): 109 to 138 s each on 16 vCPUs (AMD EPYC, Intel Xeon).", "optB88-vdW single point on a slab in our DFT code, with a search for lower electronic states, 2 runs (70 to 80 atoms): 25 to 77 s each on 16 vCPUs (AMD EPYC, Intel Xeon).", "RPBE single point on a slab in our DFT code, with a search for lower electronic states, 2 runs (70 to 80 atoms): 24 to 51 s each on 16 vCPUs (AMD EPYC, Intel Xeon).", "rev-vdW-DF2 force constants of an adsorbate by finite differences in our DFT code, 2 runs (80 atoms): 360 to 524 s each on 16 vCPUs (Intel Xeon)."]}